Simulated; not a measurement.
{"formula": "AgNiAuO4", "space_group": "Imma", "property": "Mössbauer parameters", "of": {"nucleus": "197Au"}, "method": {"name": "r²SCAN", "program": "dft", "known_error": "Those of linear gold(I) were 11 to 38% too small, and those of square-planar gold(III) up to 1.9 mm/s off, most of all where the measured one is near zero. These runs use the DFT code's usual PAW data, as the ground state did."}, "notes": ["The hyperfine field rests on the calculated magnetic order, leaves out its orbital and dipolar parts, which can be as large, and isn't given as a value. It has hardly been tested at this nucleus, and may be several times off.", "Spin–orbit coupling is left out, which can move the gradients at and beside Au. In our tests it moved some heavy elements' by next to nothing, and Bi's in Bi₂Se₃ by over half.", "The gradients are those of the magnetic state, whose order, uneven filling of the orbitals or slight distortion can give a site a gradient or an asymmetry that the structure's symmetry forbids.", "Where the asymmetry is near 1, the signs and Vzz's axis say little.", "The remaining notes are on the crystal's structure and ground state.", "r²SCAN+U can choose the wrong magnetic order, or give one to a crystal that really has none."], "caution": "The crystal's structure or ground state is in some doubt; see the notes after the results.", "values": {"sites": {"Au": {"isomer_shift_mm_per_s": null, "quadrupole_splitting_mm_per_s": -1.14, "Vzz_1e21_V_per_m2": -9.52, "asymmetry": 0.91, "Vzz_axis": "at 18° to its shortest bond (to O)", "contact_hyperfine_field_T": null}}}, "structure": {"cell": {"a": 6.031, "b": 6.475, "c": 8.878}, "sites": [["Ag", "4e", 0, 0.25, 0.6519], ["Ni", "4c", 0.25, 0.25, 0.25], ["Au", "4a", 0, 0, 0], ["O", "8h", 0, 0.044, 0.2255], ["O", "8i", 0.214, 0.25, 0.008]], "relaxed_in": "r²SCAN+U (U = 2.4 eV on Ni)", "starting_structure": "a calculated one from the Alexandria database"}, "ground_state": {"method": "r²SCAN+U", "program": "dft", "energy_above_hull_meV_per_atom": 120, "magnetic_order": "ferromagnetic", "kind_of_order_is_decided_in_this_method": false}, "notes_on_the_results": {"notes": ["The parameters are for atoms at rest. Velocities are for the γ ray of 77.3 keV. They are calculated without the U, on the structure and in the magnetic order that r²SCAN+U gave. The splitting has the sign of eQVzz, for the ground level's tabulated quadrupole moment Q of +547 mb (Stone, IAEA, INDC(NDS)-0833, 2021).", "At Au the isomer shift comes out as +0.43 mm/s.", "At Au the calculation gives a contact hyperfine field of +12.3 T, counted as positive along the crystal's net spin moment.", "By Löwdin's projections in the DFT code, Au's d orbitals hold 8.71 electrons, and dxy + dx²−y² − (dxz + dyz)/2 − dz² is +0.14, with z along the axis of Vzz. These counts move charge from anions to cations, so they compare only between sites with like neighbours, and to about 0.03 electron. A positive imbalance makes Vzz more positive, but uneven p orbitals, which aren't counted, often outweigh it.", "The isomer shift is against a source in Pt, from the density at the nucleus by a straight line that is fitted to the measured shifts of 12 sites. It misses those by nearly a fifth of their range, so the shift isn't given as a value.", "The remaining notes are on the crystal's structure and ground state.", "The magnetic order is undecided, since the lowest states are too close to rank with confidence.", "The electrons with a U may settle in several states, and this is the lowest that a search found in this cell.", "The crystal comes out as a metal with its U, which suits insulators: a U favours moments, and an order of charges or orbitals that would open a gap can be missed."]}, "run_times": {"this_property": ["r²SCAN single point with electric field gradients (14 atoms, 1,152 k-points, spin-polarised): 50 s on 16 vCPUs (Intel Xeon).", "r²SCAN single point with electric field gradients on a coarser k-mesh as a check (14 atoms, 8×8×8 k-mesh, spin-polarised): 95 s on 4 vCPUs (Intel Xeon).", "r²SCAN single point (14 atoms, 4×4×4 k-mesh, spin-polarised): 31 s on 4 vCPUs (AMD EPYC).", "r²SCAN single point, 2 runs (14 atoms, 8×8×8 k-mesh, spin-polarised): 47 to 49 s each on 16 vCPUs (AMD EPYC).", "Together these used 47 vCPU-minutes."]}}